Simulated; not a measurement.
{"formula": "Ag2NiCr3Se8", "space_group": "R-3m", "property": "Raman spectrum", "method": {"name": "harmonic modes at Γ, from force constants by displacements in r²SCAN", "program": "The DFT code, with our own scripts for the modes and their symmetries", "known_error": "In our tests on 8 metals, half of 23 measured Raman lines were met within 2.1%, but three were 13 to 15% off."}, "notes": ["The lines' areas aren't calculated.", "Scattering by magnons is left out.", "The k-points can move a metal's low modes far: in our tests a denser mesh raised one by half in one metal, and made a large imaginary one real in another.", "The remaining notes are on the crystal's structure and ground state.", "Without a U, r²SCAN can turn an insulating sulfide or selenide with moments into a metal, as r²SCAN did GaV₄S₈ in our tests, though most such metals had no gap in HSE06 either.", "r²SCAN can give a metal moments that are too large, or that the real one lacks, and can choose the wrong order."], "caution": "Some of these results are doubtful; see the notes after them.", "structure": {"cell": {"a": 7.458, "c": 18.546}, "sites": [["Ag", "6c", 0, 0, 0.3737], ["Ni", "3a", 0, 0, 0], ["Cr", "9d", 0.5, 0, 0.5], ["Se", "6c", 0, 0, 0.2365], ["Se", "18h", 0.1456, 0.8544, 0.0853]], "relaxed_in": "r²SCAN", "starting_structure": "a calculated one, made by putting other elements into a structure from the Materials Project or the Crystallography Open Database and relaxing it with the learned potential PET-OMat"}, "values": {"lines_allowed_by_symmetry": 9, "strongest_line_cm-1": null, "strongest_line_percent_of_area": null, "strongest_line_efficiency_1e-9_per_cm_per_sr": null, "total_efficiency_1e-9_per_cm_per_sr": null, "lines": [{"frequency_cm-1": 75, "symmetry": "Eg", "kinetic_energy_and_motion": "Ag 79%, Se 21%"}, {"frequency_cm-1": 84, "symmetry": "A1g", "kinetic_energy_and_motion": "Ag 80%, Se 20%"}, {"frequency_cm-1": 126, "symmetry": "Eg", "kinetic_energy_and_motion": "Se 96%"}, {"frequency_cm-1": 144, "symmetry": "Eg", "kinetic_energy_and_motion": "Se 100%"}, {"frequency_cm-1": 155, "symmetry": "A1g", "kinetic_energy_and_motion": "Se 97%"}, {"frequency_cm-1": 166, "symmetry": "Eg", "kinetic_energy_and_motion": "Se 95%"}, {"frequency_cm-1": 201, "symmetry": "Eg", "kinetic_energy_and_motion": "Se 88%"}, {"frequency_cm-1": 203, "symmetry": "A1g", "kinetic_energy_and_motion": "Se 86%"}, {"frequency_cm-1": 227, "symmetry": "A1g", "kinetic_energy_and_motion": "Se 98%"}], "optical_modes_by_where_symmetry_allows_them": {"Raman": "4A1g + 5Eg", "infrared": "6A2u + 8Eu", "neither Raman nor infrared": "2A1u + A2g"}}, "ground_state": {"method": "r²SCAN", "program": "dft", "energy_above_hull_meV_per_atom": 15, "magnetic_order": "ferromagnetic", "kind_of_order_is_decided_in_this_method": false}, "notes_on_the_results": {"notes": ["In r²SCAN the crystal has no gap, so any laser would be in resonance.", "A separate calculation of its harmonic spectrum, by frozen waves, found no imaginary mode at its own wavevectors.", "The remaining notes are on the crystal's structure and ground state.", "The magnetic order is undecided, since the lowest states are too close to rank with confidence."]}, "run_times": {"this_property": ["r²SCAN finite-difference Γ-point phonons with their ground state (14 atoms, 7×7×7 k-mesh, spin-polarised): 28 min on 16 vCPUs (Intel Xeon)."]}}